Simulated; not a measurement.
{"formula": "Sc2ZrZn2", "space_group": "Cmcm", "property": "plasma frequency and Fermi velocity", "method": {"name": "r²SCAN", "program": "The DFT code and BoltzTraP2 26.3.1", "known_error": "In our tests on 28 metals, its plasma frequencies missed the measured ones by 13% in the median and were mostly too high, most of all in the magnets Fe and FeSn, at 1.7 and 2.6 times the measured."}, "notes": ["BoltzTraP2 interpolated the bands from 567 irreducible k-points. The sums over the Fermi surface are at 300 K, without spin–orbit coupling. The plasma frequency is Drude's, unscreened. All electrons are taken to have one mean free path λ, which isn't calculated. Correlations that make electrons heavier are left out.", "These are the figures of the magnetic order that is given, and can change much with that order."], "caution": "The crystal's structure or ground state is in some doubt; see the notes after the results.", "values": {"plasma_frequency_eV": 2.73, "rms_fermi_velocity_1e5_m_per_s": 2.49, "resistivity_times_mean_free_path_1e-16_ohm_m2": 17.9, "lowest_plasma_frequency_eV": 1.74, "highest_plasma_frequency_eV": 3.28, "resistivity_times_mean_free_path_along_best_axis_1e-16_ohm_m2": 13.0, "resistivity_times_mean_free_path_along_worst_axis_1e-16_ohm_m2": 40.8, "spin_polarisation_of_current_percent": 8}, "structure": {"cell": {"a": 3.337, "b": 24.52, "c": 4.764}, "sites": [["Sc", "4c", 0, 0.0466, 0.25], ["Sc", "4c", 0, 0.2353, 0.25], ["Zr", "4c", 0, 0.8531, 0.25], ["Zn", "4c", 0, 0.4506, 0.25], ["Zn", "4c", 0, 0.6417, 0.25]], "relaxed_in": "r²SCAN", "starting_structure": "a calculated one from the Alexandria database"}, "ground_state": {"method": "r²SCAN", "program": "dft", "energy_above_hull_meV_per_atom": 53, "magnetic_order": "ferromagnetic", "kind_of_order_is_decided_in_this_method": false}, "notes_on_the_results": {"notes": ["The plasma frequency is 3.28 eV along a, 2.92 along c and 1.74 along b, with a root mean square of 2.73.", "The resistivity times λ is 13.0 × 10⁻¹⁶ Ω m² along a, 15.1 along c and 40.8 along b, with a harmonic mean of 17.9.", "The mean plasma frequency is 2.00 eV for the majority spin and 1.85 eV for the minority spin, which add in squares. In these sums the two spins have 0.46 and 0.43 states per eV and atom, with root-mean-square velocities of 2.55 and 2.43 × 10⁵ m/s. With one relaxation time, the current's spin polarisation is 8%, in favour of the majority spin.", "The remaining notes are on the crystal's structure and ground state.", "The magnetic order is undecided, since the lowest states are too close to rank with confidence. DFT often gives a metal weak moments that the real one lacks, so this one's may not be real."]}, "run_times": {"this_property": ["r²SCAN single point with band energies, 5 runs (10 atoms, 540 k-points, spin-polarised): from 25 s (bands at 96 k-points) to 60 s (bands at 320 k-points) on 16 vCPUs, summing to 3.7 min.", "BoltzTraP2, band interpolation and Boltzmann transport, 3 runs (10 atoms, 14 bands): from 4 s (96 irreducible k-points) to 8 s (567 irreducible k-points) on 4 vCPUs (AMD EPYC), summing to 17 s.", "Together these used 60 vCPU-minutes."]}}